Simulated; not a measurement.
{"formula": "TiCoPdSn", "space_group": "F-43m", "property": "Mössbauer parameters", "of": {"nucleus": "119Sn"}, "method": {"name": "r²SCAN", "program": "dft", "known_error": "In our tests its isomer shifts missed 27 measured ones by 0.12 mm/s on average, and its splittings were typically a quarter off, and too large for tin(II)."}, "notes": ["The parameters are for atoms at rest. Velocities are for the γ ray of 23.87 keV. The splitting has the sign of eQVzz, for the excited level's tabulated quadrupole moment Q of −132 mb (Stone, IAEA, INDC(NDS)-0833, 2021).", "The hyperfine field rests on the calculated magnetic order, leaves out its orbital and dipolar parts, and isn't given as a value. At Sb in Pd₂MnSb it was 15% too large (Phys. Rev. C 13, OSTI 7362589).", "The isomer shift is against CaSnO₃ or SnO₂, from the density at the nucleus by a straight line that is fitted to the measured shifts of 27 sites. How well it ranks similar crystals hasn't been tested.", "Spin–orbit coupling is left out, which can move the gradients at and beside Sn. In our tests it moved some heavy elements' by next to nothing, and Bi's in Bi₂Se₃ by over half.", "The gradients are those of the magnetic state, whose order, uneven filling of the orbitals or slight distortion can give a site a gradient or an asymmetry that the structure's symmetry forbids.", "The remaining notes are on the crystal's structure and ground state.", "r²SCAN puts the magnetic metals Cr, Fe and Co too low in energy beside many of their compounds, so one that has been made can seem unstable, most of all where that element is among its competing phases.", "r²SCAN can give a metal moments that are too large, or that the real one lacks, and can choose the wrong order."], "caution": "The crystal's structure or ground state is in some doubt; see the notes after the results.", "structure": {"cell": {"a": 6.285}, "sites": [["Ti", "4a", 0, 0, 0], ["Co", "4c", 0.25, 0.25, 0.25], ["Pd", "4d", 0.75, 0.75, 0.75], ["Sn", "4b", 0.5, 0.5, 0.5]], "relaxed_in": "r²SCAN", "starting_structure": "a calculated one from the Alexandria database"}, "values": {"sites": {"Sn": {"isomer_shift_mm_per_s": 1.24, "quadrupole_splitting_mm_per_s": 0.08, "Vzz_1e21_V_per_m2": -0.99, "asymmetry": 0, "Vzz_axis": "along ⟨111⟩ (along its bonds to Co and Pd)", "contact_hyperfine_field_T": null}}}, "ground_state": {"method": "r²SCAN", "program": "dft", "energy_above_hull_meV_per_atom": 97, "magnetic_order": "antiferromagnetic"}, "notes_on_the_results": {"notes": ["At Sn the calculation gives a contact hyperfine field of size 3.2 T.", "By Löwdin's projections, Sn's valence shell holds 1.35 s and 3.32 p electrons, of which the p orbital along the axis of Vzz holds 1.11 electrons, and the two across it 1.10 each on average. These counts move charge from anions to cations, so they compare only between sites with like neighbours, and to about 0.03 electron. In our tests an imbalance of under 0.2 electron followed the gradient poorly. In a few test crystals an s electron was worth about +3.6 mm/s of shift, and a p electron −0.4.", "The structure's symmetry would allow no gradient at Sn, but the magnetic order, or a distortion too slight to be shown, breaks that symmetry.", "The remaining notes are on the crystal's structure and ground state.", "In its magnetic order, a distortion shifts atoms by up to 0.01 Å, which is averaged out in the structure that is given."]}, "run_times": {"this_property": ["r²SCAN single point with electric field gradients, 2 runs (8 atoms, spin-polarised): 18 s (1,372 k-points) and 95 s (4,000 k-points) on 16 vCPUs.", "r²SCAN single point (8 atoms, 864 k-points, spin-polarised): 25 s on 16 vCPUs (Intel Xeon).", "Together these used 37 vCPU-minutes."]}}